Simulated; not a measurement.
{"material": "TeO₂ on BiITe", "family": "stacked monolayers of unlike semiconductors", "design": {"first": "BiITe", "second": "TeO2"}, "what": "The band offsets of one monolayer on another. The barrier for an electron is the second sheet's conduction edge less the first's, and for a hole the first's valence edge less the second's. Where a sheet's two faces are of different elements, the one named last faces the other sheet. A polar sheet's free structure may be given either way up. No sheet's stability was tested. Structures are Cartesian, in Å.", "method": "The programs are VASP 6.6.1 (our patched build r9) and our DFT code, both without spin polarisation. Each free sheet is relaxed in r²SCAN+rVV10 in VASP, within its structure type, after a rough relaxation in PBEsol. Its band edges against the vacuum are from HSE06 in VASP, plus a shift by spin–orbit coupling. Its r²SCAN edges, which are given for comparison, are also VASP's, without the coupling. For BiITe, the spin–orbit shift is the difference between HSE06's bands with and without the coupling, in our DFT code. That sheet's bands are then interpolated onto a finer k-mesh, with the help of r²SCAN's bands with the coupling, also from our DFT code. The rise in the vacuum level across BiITe is from HSE06 in VASP, plus what the coupling adds to it in our DFT code's HSE06. For TeO₂, the spin–orbit shift is from r²SCAN in VASP. A slightly strained common cell gives the spacing, the binding and the dipole that joining makes, which is added to the offsets. The stack is relaxed in r²SCAN+rVV10 in VASP, with no dipole correction, and then in our DFT code, with a dipole correction, to forces of 0.03 eV/Å. Its binding and dipole are from single points in r²SCAN+rVV10 in our DFT code, with a dipole correction and without spin–orbit coupling. The common cell stands for a twisted or incommensurate stack, on which the spacing and binding depend. The sheets' mixing of states and screening of each other are left out, as are excitons, and an alloy is one ordered cell. The check against measurements used only VASP, with spin–orbit shifts from r²SCAN, so the steps in our DFT code are untested against measurement.", "check_against_measurements": {"summary": "No barrier for electrons was scored against a measurement in this family. Five between dichalcogenides of Mo, W or Pt were missed by 0.07 eV on average (Baranowski 2017, Li 2021, Catanzaro 2023, Zhao 2024, Zhang 2025). The one that was found for another sheet, from MoS₂ into BN, is converted from two measurements for holes that disagree (Xing 2020, Huberich 2026), and the calculation is 1.3 eV under their mean. The barrier for holes failed its check, mostly through doubtful measurements that it missed by up to 2.8 eV, as from WSe₂ into SnS₂ (Zribi 2019). It was 0.4 to 0.5 eV too small into BN from three dichalcogenides (Ulstrup 2019, Sushko 2020, Magorrian 2022), and 0.4 too large from MoSe₂ into PbI₂ (Xiao 2020). From WS₂ into GaS it is 0.97 eV, against 0.58 for stoichiometric GaS and 0.92 for a sulphur-poor film (Lu 2021). The least change below is a guess from those misses. No binding energy was checked.", "properties": {"barrier for electrons": {"bar": "unchecked", "least_change_taken_as_resolved": "0.6 eV"}}, "failed": {"barrier for holes": "an error in a change of 1.12 eV, against a bar of 0.35 and 1.07 for predicting no change, mostly through three doubtful measurements among nine"}}, "first": {"name": "BiITe", "formula": "BiTeI", "structure_type": "octahedra, like CdI₂", "edges_against_the_facing_vacuum_eV": {"r2SCAN": {"valence": -5.803, "conduction": -3.918}, "HSE06": {"valence": -5.993, "conduction": -3.869}, "HSE06_with_spin_orbit_shift": {"valence": -5.725, "conduction": -4.751}}, "edges_in_this_cell's_zone": ["0.24 Å⁻¹ from Γ", "0.07 Å⁻¹ from Γ"], "gap_eV": 0.974, "least_direct_gap_eV": 1.144, "vacuum_rise_from_far_to_facing_side_eV": -0.572, "before_relaxing": {"symbols": ["I", "Bi", "Te"], "cell": [[4.3043, 0.0, 0.0], [-2.15215, 3.727633, 0.0], [0.0, 0.0, 17.378938]], "positions": [[0.0, 2.485089, 7.0], [0.0, 0.0, 8.698362], [2.15215, 1.242544, 10.378938]]}, "relaxed": {"symbols": ["I", "Bi", "Te"], "cell": [[4.355657, 0.0, 0.0], [-2.177829, 3.77211, 0.0], [0.0, 0.0, 17.788384]], "positions": [[-0.0, 2.51474, 7.0], [-0.0, 0.0, 9.077752], [2.177829, 1.25737, 10.788384]]}}, "second": {"name": "TeO2", "formula": "TeO2", "structure_type": "as in tellurite", "edges_against_the_facing_vacuum_eV": {"r2SCAN": {"valence": -6.157, "conduction": -3.107}, "HSE06": {"valence": -6.6, "conduction": -2.851}, "HSE06_with_spin_orbit_shift": {"valence": -6.601, "conduction": -2.936}}, "edges_in_this_cell's_zone": ["Γ", "Γ"], "gap_eV": 3.665, "least_direct_gap_eV": 3.665, "vacuum_rise_from_far_to_facing_side_eV": -0.0, "before_relaxing": {"symbols": ["Te", "Te", "O", "O", "O", "O", "O", "O", "Te", "Te", "O", "O"], "cell": [[5.464, 0.0, 0.0], [0.0, 5.607, 0.0], [0.0, 0.0, 18.18818]], "positions": [[5.324668, 4.923507, 10.516627], [0.139332, 0.683493, 7.671553], [4.715432, 4.608954, 8.769145], [4.250992, 3.285702, 11.18818], [0.748568, 0.998046, 9.419035], [3.945008, 0.482202, 11.18818], [1.518992, 5.124798, 7.0], [1.213008, 2.321298, 7.0], [2.871332, 2.120007, 10.516627], [2.592668, 3.486993, 7.671553], [1.983432, 3.801546, 9.419035], [3.480568, 1.805454, 8.769145]]}, "relaxed": {"symbols": ["Te", "Te", "O", "O", "O", "O", "O", "O", "Te", "Te", "O", "O"], "cell": [[5.192909, 0.0, 0.0], [0.0, 5.571095, 0.0], [0.0, 0.0, 17.974703]], "positions": [[5.083525, 4.874988, 10.424034], [0.109384, 0.696107, 7.550669], [4.474066, 4.613458, 8.643875], [4.180796, 3.175455, 10.974703], [0.718843, 0.957636, 9.330829], [3.608567, 0.389907, 10.974703], [1.584341, 5.181187, 7.0], [1.012113, 2.39564, 7.0], [2.705839, 2.08944, 10.424034], [2.48707, 3.481654, 7.550669], [1.877612, 3.743184, 9.330829], [3.315297, 1.827911, 8.643875]]}}, "alignment": "type I, with both carriers lowest in BiITe", "barriers_from_first_into_second_eV": {"electron": 1.794, "hole": 0.897}, "stack": {"principal_strains": [[0.0164, -0.0201], [0.0214, -0.0156]], "spacing_A": 3.182, "rigid_binding_meV_per_A2": 13.26, "rise_of_second_sheet_by_the_dipole_eV": -0.021, "before_relaxing": {"symbols": ["I", "Bi", "Te", "I", "Bi", "Te", "I", "Bi", "Te", "I", "Bi", "Te", "I", "Bi", "Te", "I", "Bi", "Te", "I", "Bi", "Te", "I", "Bi", "Te", "I", "Bi", "Te", "I", "Bi", "Te", "I", "Bi", "Te", "I", "Bi", "Te", "I", "Bi", "Te", "I", "Bi", "Te", "I", "Bi", "Te", "I", "Bi", "Te", "Te", "Te", "O", "O", "O", "O", "O", "O", "Te", "Te", "O", "O", "Te", "Te", "O", "O", "O", "O", "O", "O", "Te", "Te", "O", "O", "Te", "Te", "O", "O", "O", "O", "O", "O", "Te", "Te", "O", "O", "Te", "Te", "O", "O", "O", "O", "O", "O", "Te", "Te", "O", "O", "Te", "Te", "O", "O", "O", "O", "O", "O", "Te", "Te", "O", "O", "Te", "Te", "O", "O", "O", "O", "O", "O", "Te", "Te", "O", "O", "Te", "Te", "O", "O", "O", "O", "O", "O", "Te", "Te", "O", "O", "Te", "Te", "O", "O", "O", "O", "O", "O", "Te", "Te", "O", "O", "Te", "Te", "O", "O", "O", "O", "O", "O", "Te", "Te", "O", "O"], "cell": [[15.335543, 0.0, 0.0], [-1e-06, 17.071641, 0.0], [0.0, 0.0, 24.904087]], "positions": [[12.779618, 12.803731, 7.0], [11.501656, 14.937686, 9.077752], [10.223694, 12.803731, 10.788384], [5.111846, 12.803731, 7.0], [3.833885, 14.937686, 9.077752], [2.555922, 12.803731, 10.788384], [8.945732, 10.669776, 7.0], [7.66777, 12.803731, 9.077752], [6.389808, 10.669775, 10.788384], [12.779618, 8.53582, 7.0], [11.501656, 10.669776, 9.077752], [10.223694, 8.53582, 10.788384], [1.277961, 10.669776, 7.0], [-1e-06, 12.803731, 9.077752], [14.05758, 10.669775, 10.788384], [5.111847, 8.53582, 7.0], [3.833885, 10.669776, 9.077752], [2.555923, 8.53582, 10.788384], [8.945733, 6.401865, 7.0], [7.667771, 8.535821, 9.077752], [6.389808, 6.401865, 10.788384], [12.779618, 4.26791, 7.0], [11.501657, 6.401865, 9.077752], [10.223694, 4.26791, 10.788384], [1.277961, 6.401865, 7.0], [-1e-06, 8.535821, 9.077752], [14.05758, 6.401865, 10.788384], [5.111847, 4.26791, 7.0], [3.833885, 6.401865, 9.077752], [2.555923, 4.26791, 10.788384], [8.945733, 2.133955, 7.0], [7.667771, 4.26791, 9.077752], [6.389809, 2.133955, 10.788384], [12.779619, -0.0, 7.0], [11.501657, 2.133955, 9.077752], [10.223695, -0.0, 10.788384], [1.277961, 2.133955, 7.0], [-0.0, 4.26791, 9.077752], [14.05758, 2.133955, 10.788384], [5.111847, -0.0, 7.0], [3.833886, 2.133955, 9.077752], [2.555923, -0.0, 10.788384], [8.945732, 14.937686, 7.0], [7.667771, -0.0, 9.077752], [6.389808, 14.937686, 10.788384], [1.27796, 14.937686, 7.0], [0.0, 0.0, 9.077752], [14.057579, 14.937686, 10.788384], [5.314171, 5.149515, 14.480053], [0.417676, 0.881033, 17.353418], [4.714225, 4.882377, 16.260212], [4.425533, 3.413541, 13.929384], [1.017622, 1.148169, 15.573258], [3.862237, 0.568267, 13.929384], [1.869609, 5.462279, 17.904087], [1.306314, 2.617006, 17.904087], [2.973601, 2.304241, 14.480053], [2.758247, 3.726306, 17.353418], [2.158302, 3.993443, 15.573258], [3.573545, 2.037104, 16.260212], [5.31417, 10.840062, 14.480053], [0.417676, 6.57158, 17.353418], [4.714225, 10.572924, 16.260212], [4.425533, 9.104088, 13.929384], [1.017621, 6.838716, 15.573258], [3.862237, 6.258814, 13.929384], [1.869609, 11.152826, 17.904087], [1.306313, 8.307553, 17.904087], [2.9736, 7.994788, 14.480053], [2.758246, 9.416853, 17.353418], [2.158302, 9.68399, 15.573258], [3.573545, 7.727651, 16.260212], [5.31417, 16.530609, 14.480053], [0.417676, 12.262127, 17.353418], [4.714225, 16.263471, 16.260212], [4.425533, 14.794635, 13.929384], [1.017621, 12.529263, 15.573258], [3.862236, 11.949361, 13.929384], [1.869608, 16.843373, 17.904087], [1.306313, 13.9981, 17.904087], [2.9736, 13.685335, 14.480053], [2.758246, 15.1074, 17.353418], [2.158301, 15.374537, 15.573258], [3.573544, 13.418198, 16.260212], [10.426018, 5.149515, 14.480053], [5.529524, 0.881033, 17.353418], [9.826073, 4.882377, 16.260212], [9.537381, 3.413541, 13.929384], [6.129469, 1.148169, 15.573258], [8.974085, 0.568267, 13.929384], [6.981457, 5.462279, 17.904087], [6.418161, 2.617006, 17.904087], [8.085448, 2.304241, 14.480053], [7.870094, 3.726306, 17.353418], [7.27015, 3.993443, 15.573258], [8.685393, 2.037104, 16.260212], [10.426018, 10.840062, 14.480053], [5.529524, 6.57158, 17.353418], [9.826073, 10.572924, 16.260212], [9.537381, 9.104088, 13.929384], [6.129469, 6.838716, 15.573258], [8.974084, 6.258814, 13.929384], [6.981456, 11.152826, 17.904087], [6.418161, 8.307553, 17.904087], [8.085448, 7.994788, 14.480053], [7.870094, 9.416853, 17.353418], [7.270149, 9.68399, 15.573258], [8.685392, 7.727651, 16.260212], [10.426017, 16.530609, 14.480053], [5.529523, 12.262127, 17.353418], [9.826072, 16.263471, 16.260212], [9.53738, 14.794635, 13.929384], [6.129468, 12.529263, 15.573258], [8.974084, 11.949361, 13.929384], [6.981456, 16.843373, 17.904087], [6.41816, 13.9981, 17.904087], [8.085447, 13.685335, 14.480053], [7.870093, 15.1074, 17.353418], [7.270149, 15.374537, 15.573258], [8.685392, 13.418198, 16.260212], [15.537866, 5.149515, 14.480053], [10.641372, 0.881033, 17.353418], [14.937921, 4.882377, 16.260212], [14.649229, 3.413541, 13.929384], [11.241317, 1.148169, 15.573258], [14.085932, 0.568267, 13.929384], [12.093304, 5.462279, 17.904087], [11.530009, 2.617006, 17.904087], [13.197296, 2.304241, 14.480053], [12.981942, 3.726306, 17.353418], [12.381997, 3.993443, 15.573258], [13.79724, 2.037104, 16.260212], [15.537865, 10.840062, 14.480053], [10.641371, 6.57158, 17.353418], [14.93792, 10.572924, 16.260212], [14.649228, 9.104088, 13.929384], [11.241317, 6.838716, 15.573258], [14.085932, 6.258814, 13.929384], [12.093304, 11.152826, 17.904087], [11.530008, 8.307553, 17.904087], [13.197295, 7.994788, 14.480053], [12.981941, 9.416853, 17.353418], [12.381997, 9.68399, 15.573258], [13.79724, 7.727651, 16.260212], [15.537865, 16.530609, 14.480053], [10.641371, 12.262127, 17.353418], [14.93792, 16.263471, 16.260212], [14.649228, 14.794635, 13.929384], [11.241316, 12.529263, 15.573258], [14.085932, 11.949361, 13.929384], [12.093303, 16.843373, 17.904087], [11.530008, 13.9981, 17.904087], [13.197295, 13.685335, 14.480053], [12.981941, 15.1074, 17.353418], [12.381996, 15.374537, 15.573258], [13.797239, 13.418198, 16.260212]]}, "relaxed": {"symbols": ["I", "Bi", "Te", "I", "Bi", "Te", "I", "Bi", "Te", "I", "Bi", "Te", "I", "Bi", "Te", "I", "Bi", "Te", "I", "Bi", "Te", "I", "Bi", "Te", "I", "Bi", "Te", "I", "Bi", "Te", "I", "Bi", "Te", "I", "Bi", "Te", "I", "Bi", "Te", "I", "Bi", "Te", "I", "Bi", "Te", "I", "Bi", "Te", "Te", "Te", "O", "O", "O", "O", "O", "O", "Te", "Te", "O", "O", "Te", "Te", "O", "O", "O", "O", "O", "O", "Te", "Te", "O", "O", "Te", "Te", "O", "O", "O", "O", "O", "O", "Te", "Te", "O", "O", "Te", "Te", "O", "O", "O", "O", "O", "O", "Te", "Te", "O", "O", "Te", "Te", "O", "O", "O", "O", "O", "O", "Te", "Te", "O", "O", "Te", "Te", "O", "O", "O", "O", "O", "O", "Te", "Te", "O", "O", "Te", "Te", "O", "O", "O", "O", "O", "O", "Te", "Te", "O", "O", "Te", "Te", "O", "O", "O", "O", "O", "O", "Te", "Te", "O", "O", "Te", "Te", "O", "O", "O", "O", "O", "O", "Te", "Te", "O", "O"], "cell": [[15.335543, 0.0, 0.0], [-1e-06, 17.071641, 0.0], [0.0, 0.0, 25.014244]], "positions": [[12.820565, 12.766922, 6.975734], [11.498644, 14.90704, 9.05569], [10.263137, 12.780688, 10.831896], [5.146698, 12.791739, 7.153217], [3.80407, 14.907411, 9.236193], [2.437049, 12.758268, 10.874265], [8.915075, 10.638746, 7.07864], [7.674894, 12.785163, 9.201765], [6.381381, 10.637258, 10.908153], [12.830181, 8.525896, 6.956019], [11.492445, 10.639153, 9.071039], [10.263147, 8.47998, 10.808289], [1.393518, 10.655193, 7.043373], [15.302105, 12.767618, 9.081017], [14.00574, 10.627769, 10.782707], [5.133898, 8.48966, 7.152021], [3.823861, 10.642736, 9.202009], [2.436234, 8.527621, 10.865986], [8.889778, 6.350934, 7.070992], [7.673249, 8.497636, 9.187858], [6.369917, 6.387455, 10.943657], [12.858045, 4.228262, 6.964613], [11.499042, 6.372165, 9.022554], [10.272507, 4.24914, 10.790454], [1.402173, 6.362192, 7.058633], [15.304161, 8.512155, 9.057226], [13.997062, 6.387523, 10.758374], [5.124413, 4.221574, 7.185398], [3.812703, 6.371976, 9.246832], [2.439968, 4.251847, 10.935169], [8.898314, 2.11262, 7.090218], [7.650963, 4.230911, 9.222943], [6.356655, 2.096569, 10.967007], [12.833929, -0.035292, 6.976802], [11.515652, 2.106386, 9.042501], [10.261947, 17.05047, 10.798111], [1.396218, 2.095115, 7.083202], [-0.005004, 4.245677, 9.094868], [14.00883, 2.109521, 10.778512], [5.123495, 17.056686, 7.178533], [3.795681, 2.102698, 9.273349], [2.430258, 17.0216, 10.926882], [8.899072, 14.921288, 7.077078], [7.648198, 17.046066, 9.216086], [6.371511, 14.901845, 10.941475], [1.391353, 14.911767, 7.06854], [-0.012218, 17.035613, 9.098702], [13.990218, 14.900577, 10.782736], [5.33009, 5.164912, 14.564768], [0.422356, 0.896709, 17.463806], [4.68243, 4.934029, 16.343749], [4.438938, 3.444657, 14.00842], [1.053442, 1.136051, 15.679077], [3.872594, 0.613317, 14.018109], [1.894632, 5.464622, 18.009294], [1.310366, 2.623289, 18.003002], [2.975157, 2.329553, 14.566042], [2.768787, 3.740211, 17.444138], [2.128483, 3.981739, 15.661022], [3.614416, 2.094519, 16.346304], [5.314043, 10.857281, 14.590815], [0.422232, 6.577173, 17.473318], [4.670208, 10.623994, 16.371902], [4.429757, 9.134452, 14.020849], [1.039955, 6.811913, 15.687637], [3.87663, 6.289823, 13.999403], [1.895553, 11.148609, 18.004172], [1.302217, 8.303548, 18.008386], [2.979364, 8.003219, 14.577448], [2.766352, 9.423327, 17.45483], [2.129953, 9.657126, 15.672019], [3.62146, 7.768433, 16.35796], [5.327966, 16.555387, 14.572739], [0.427429, 12.266038, 17.454483], [4.683252, 16.323113, 16.352162], [4.427704, 14.837652, 14.016703], [1.063645, 12.501498, 15.672416], [3.860041, 11.985061, 14.032268], [1.88685, 16.850091, 18.013564], [1.304512, 13.997122, 18.002585], [2.973208, 13.710888, 14.581511], [2.762557, 15.124136, 17.457621], [2.127588, 15.368806, 15.67663], [3.616636, 13.481121, 16.362309], [10.432462, 5.170543, 14.577227], [5.533498, 0.894206, 17.449399], [9.796149, 4.942195, 16.36062], [9.558709, 3.432975, 14.054648], [6.173978, 1.135813, 15.668863], [8.948352, 0.58608, 14.043244], [6.99057, 5.46281, 18.002181], [6.411252, 2.618913, 18.009646], [8.085194, 2.322171, 14.597904], [7.875392, 3.739472, 17.465561], [7.24596, 3.974581, 15.682293], [8.724195, 2.082716, 16.380501], [10.41777, 10.865883, 14.579536], [5.527751, 6.579797, 17.442962], [9.791873, 10.624807, 16.363963], [9.541187, 9.137272, 14.047133], [6.172539, 6.818482, 15.660844], [8.967074, 6.288324, 14.018207], [6.99057, 11.149755, 18.006978], [6.403199, 8.304465, 18.001101], [8.075879, 8.010429, 14.58041], [7.86794, 9.42309, 17.454847], [7.230425, 9.659636, 15.674493], [8.714565, 7.77127, 16.36141], [10.416152, 16.535955, 14.574672], [5.529294, 12.275615, 17.46278], [9.78987, 16.293496, 16.359043], [9.523605, 14.81804, 14.006558], [6.160825, 12.511616, 15.680435], [8.933296, 11.963561, 14.039542], [6.992688, 16.843793, 17.998414], [6.409973, 13.99885, 18.005129], [8.062082, 13.70041, 14.571389], [7.8727, 15.11696, 17.445205], [7.225972, 15.355549, 15.66423], [8.71105, 13.47252, 16.351089], [0.196332, 5.162097, 14.605233], [10.639595, 0.88463, 17.450652], [14.913855, 4.909155, 16.392253], [14.667729, 3.429325, 14.046682], [11.268072, 1.118024, 15.666162], [14.071103, 0.572336, 14.048826], [12.105488, 5.463146, 17.997997], [11.505746, 2.613381, 17.997043], [13.195349, 2.308742, 14.582273], [12.977049, 3.7301, 17.452974], [12.349086, 3.967362, 15.669097], [13.822956, 2.074904, 16.367837], [0.221253, 10.845394, 14.584236], [10.643657, 6.586315, 17.451458], [14.920174, 10.614237, 16.367093], [14.68233, 9.108624, 14.050058], [11.276854, 6.831835, 15.66901], [14.037322, 6.262088, 14.101811], [12.096966, 11.164259, 18.004137], [11.515432, 8.316897, 18.006659], [13.191949, 8.016186, 14.597116], [12.979876, 9.435093, 17.460698], [12.354047, 9.676589, 15.674159], [13.821187, 7.785139, 16.383523], [0.221025, 16.548913, 14.600407], [10.635168, 12.279258, 17.451122], [14.918985, 16.317465, 16.384784], [14.71624, 14.793563, 14.093519], [11.264615, 12.51875, 15.665107], [14.087953, 11.967776, 14.043702], [12.109775, 16.842386, 18.000736], [11.511041, 14.005335, 18.004464], [13.218307, 13.697622, 14.596554], [12.984595, 15.114738, 17.464521], [12.370117, 15.348406, 15.676294], [13.828835, 13.443891, 16.384855]]}}, "run_times": ["HSE06 bands of a free sheet in our DFT code, on 12×12 k-points (3 atoms): 35 s on 16 vCPUs (Intel Xeon).", "HSE06 bands of a free sheet with spin–orbit coupling in our DFT code, on 12×12 k-points (3 atoms): 598 s on 16 vCPUs (Intel Xeon).", "r²SCAN bands of a free sheet with spin–orbit coupling in our DFT code, on 24×24 k-points (3 atoms): 79 s on 16 vCPUs (Intel Xeon).", "relaxation in r²SCAN+rVV10, in our DFT code (156 atoms): 254 s on 32 vCPUs (AMD EPYC).", "single point in r²SCAN+rVV10, in our DFT code, 2 runs (108 to 156 atoms): 41 to 81 s each on 32 vCPUs (AMD EPYC).", "single point in r²SCAN+rVV10, in our DFT code (48 atoms): 119 s on 16 vCPUs (Intel Xeon)."]}